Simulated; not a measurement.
{"formula": "C24H16Au2N8Pt", "space_group": "P-1", "property": "Bader charges", "method": {"name": "r²SCAN+rVV10, with Bader's analysis of the density", "program": "our DFT code", "known_error": "In our tests on over 100 crystals, our DFT code's and VASP's mean charges of an element differed by 0.01 e in the median, and by about 0.3 e at most, in perchlorates, where our DFT code's match a calculation with all the electrons."}, "notes": ["Sites are numbered by element in the order of the structure's list, and are given only where an element's atoms differ by 0.05 e or more.", "A Bader charge is not an oxidation state: in a salt it's usually smaller, and in an alloy it also counts how the atoms share the space.", "Our own script averages the atoms' charges, and gives any maximum of the density on a bond between two like atoms of a non-metal or metalloid to those atoms.", "The values leave out spin–orbit coupling."], "caution": "The crystal's structure or ground state is in some doubt; see the notes after the results.", "values": {"mean_charges_e": {"Pt": 0.85, "Au": 0.25, "C": 0.31, "N": -1.33, "H": 0.12}, "charges_of_unlike_sites_e": {"C1": 0.52, "C2": 0.02, "C3": 0.48, "C4": -0.01, "C5": 0.0, "C6": 0.48, "C7": 0.51, "C8": 0.82, "C9": 0.0, "C10": 0.03, "C11": -0.01, "C12": 0.82, "N1": -1.26, "N2": -1.27, "N3": -1.39, "N4": -1.39}, "mean_basin_volumes_Å3": {"Pt": 17.9, "Au": 27.2, "C": 10.5, "N": 16.7, "H": 5.4}}, "structure": {"cell": {"a": 6.924, "b": 9.207, "c": 9.148, "alpha": 75.03, "beta": 77.1, "gamma": 79.98}, "sites": [["Pt", "1a", 0, 0, 0], ["Au", "2i", 0.3429, 0.0211, 0.161], ["C", "2i", 0.0908, 0.3007, 0.7852], ["C", "2i", 0.1322, 0.3949, 0.6404], ["C", "2i", 0.1579, 0.0884, 0.6797], ["C", "2i", 0.1809, 0.3339, 0.5115], ["C", "2i", 0.1966, 0.1781, 0.532], ["C", "2i", 0.202, 0.924, 0.7178], ["C", "2i", 0.2485, 0.7162, 0.9206], ["C", "2i", 0.2621, 0.2427, 0.129], ["C", "2i", 0.2881, 0.8377, 0.6111], ["C", "2i", 0.3405, 0.6256, 0.8191], ["C", "2i", 0.3553, 0.6859, 0.6624], ["C", "2i", 0.3934, 0.7983, 0.2316], ["N", "2i", 0.0957, 0.1512, 0.8042], ["N", "2i", 0.1738, 0.8604, 0.8716], ["N", "2i", 0.1963, 0.3686, 0.1249], ["N", "2i", 0.4022, 0.669, 0.2874], ["H", "2i", 0.0564, 0.3452, 0.8876], ["H", "2i", 0.1249, 0.5148, 0.6315], ["H", "2i", 0.2128, 0.4053, 0.3966], ["H", "2i", 0.2372, 0.673, 0.0434], ["H", "2i", 0.2428, 0.1268, 0.4336], ["H", "2i", 0.3062, 0.8887, 0.4888], ["H", "2i", 0.3989, 0.5096, 0.8635], ["H", "2i", 0.423, 0.617, 0.5802]], "relaxed_in": "r²SCAN+rVV10", "starting_structure": "a measured one from the Crystallography Open Database"}, "ground_state": {"method": "r²SCAN+rVV10", "program": "our DFT code", "energy_above_hull_meV_per_atom": 256, "magnetic_order": "none"}, "notes_on_the_results": {"notes": ["The remaining notes are on the crystal's structure and ground state.", "In our tests on crystals of molecules, so narrow a gap in r²SCAN+rVV10 was typically 25 to 40% narrower than HSE06's."]}, "run_times": {"this_property": ["Our DFT code, r²SCAN+rVV10 single point with Bader charges (51 atoms, 80 k-points): 24 s on 16 vCPUs (AMD EPYC)."]}}